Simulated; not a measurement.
{"formula": "GeO2", "space_group": "Ima2", "property": "electronic permittivity and Born charges", "method": {"name": "HSE06 perturbation theory, with the ions held, on the structure from r²SCAN", "program": "dft", "known_error": "In our tests of HSE06 on 19 crystals without moments, the electronic permittivity was typically 2% from the measured one, and at worst 35% too low."}, "notes": ["The indices and the reflectance, at normal incidence, hold well below the gap and above the vibrations, and the polarisability is by Clausius and Mossotti's relation. A single permittivity is a mean over directions, and the single index and the reflectance follow from the mean electronic permittivity. The principal indices are listed lowest first, and the birefringence is their spread.", "Tensors have x along a and y in the plane of a and b, and a Born tensor is that of the atom at its site's listed position, with a row for each direction of the field. An element's sites are numbered in the structure's order.", "The structure's stability wasn't tested in HSE06.", "The remaining notes are on the crystal's structure and ground state.", "The gap in r²SCAN is typically 20 to 30% too narrow, by our tests."], "structure": {"cell": {"a": 10.893, "b": 8.327, "c": 5.086}, "sites": [["Ge", "8c", 0.105, 0.139, 0], ["O", "4a", 0, 0, 0.1136], ["O", "4b", 0.25, 0.0585, 0.0655], ["O", "8c", 0.0853, 0.1785, 0.6659]], "relaxed_in": "r²SCAN", "starting_structure": "a calculated one from the Alexandria database"}, "values": {"electronic_permittivity": 2.23, "refractive_index": 1.49, "principal_refractive_indices": [1.469, 1.501, 1.509], "birefringence": 0.04, "reflectance_below_the_gap": 0.039, "electronic_polarisability_Å3_per_formula_unit": 4.0, "electronic_permittivity_tensor": [[2.25, 0, 0], [0, 2.16, 0], [0, 0, 2.28]], "born_charges_e": [{"site": "Ge", "mean": 3.29, "tensor": [[3.46, 0.38, -0.12], [0.68, 3.06, -0.51], [0.03, 0.53, 3.35]]}, {"site": "O1", "mean": -1.74, "tensor": [[-2.08, -1.26, 0], [-1.3, -2.08, 0], [0, 0, -1.05]]}, {"site": "O2", "mean": -1.61, "tensor": [[-2.72, 0, 0], [0, -1.02, 0.07], [0, -0.09, -1.08]]}, {"site": "O3", "mean": -1.62, "tensor": [[-1.06, -0.09, 0.01], [-0.07, -1.51, 0.7], [0, 0.81, -2.29]]}]}, "measured": ["Measured on GeO2 (P42/mnm): electronic permittivity 4.4 (along c).", "Measured on GeO2 (P42/mnm): electronic permittivity 4.1 (in the basal plane).", "Measured on GeO2 (amorphous): refractive index 1.607 (at 589 nm).", "Measured on GeO2 (hexagonal, P3121): refractive index 1.71.", "Measured on GeO2 (amorphous): refractive index 1.6.", "Measured on GeO2 (hexagonal, P3121): size of the birefringence 0.04."], "ground_state": {"method": "r²SCAN", "program": "dft", "energy_above_hull_meV_per_atom": 96, "magnetic_order": "none"}, "notes_on_the_results": {"notes": ["The remaining notes are on the crystal's structure and ground state.", "The crystal lies 96 meV per atom above another structure of this formula, one from the Materials Project in space group P4_2/mnm."]}, "run_times": {"this_property": ["HSE06 single point (12 atoms, 16 k-points): 7 s on 16 vCPUs (AMD EPYC).", "HSE06 DFPT permittivity and Born charges with their ground state (12 atoms, 16 k-points, further k-points of its own for the field's response): 96 s on 16 vCPUs (Intel Xeon).", "Together these used 27 vCPU-minutes."]}}